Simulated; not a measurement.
{"title": "Cl* + H* → HCl(g), with both atoms from the first of two neighbouring top atoms that aren't dimerised (GeH–Cl and SnH–H) on otherwise H-covered Ge(001)-2×1", "sort": "recombinative desorption", "process": "epitaxy on Ge from the vapour, or its doping, pretreatment or contamination", "equation": "Cl* + H* → HCl(g)", "surface": "H-covered Ge(001)-2×1: rows of dimers, of which one in eight is opened into two units like those of the dihydride. Each dangling bond bears H, except at the reacting site. The site is two neighbouring top atoms that aren't dimerised (Ge and Sn), of which the first bears Cl and the second H. Each also has an outer H. In this step both atoms leave the first. A later move of H from the second, which would give a monohydride dimer, wasn't sought. In the equation, * marks a group on the surface.", "series": [{"series": "recombinative desorption, as the site changes (reaction: Cl* + H* → HCl(g); crystal: Ge; face: (001)-2×1; cover of the other sites: H; site's atoms: Ge and Sn)", "what_changes": "the site", "here": "with both atoms from the first of two neighbouring top atoms that aren't dimerised (GeH–Cl and SnH–H)"}, {"series": "recombinative desorption, as the site's atoms change (reaction: Cl* + H* → HCl(g); crystal: Ge; face: (001)-2×1; cover of the other sites: H; site: two neighbouring top atoms that aren't dimerised, of which only the first reacts)", "what_changes": "the site's atoms", "here": "with both atoms from the first of two neighbouring top atoms that aren't dimerised (GeH–Cl and SnH–H)"}, {"series": "recombinative desorption, as the reaction changes (crystal: Ge; face: (001)-2×1; cover of the other sites: H; site: two neighbouring top atoms that aren't dimerised, of which only the first reacts; site's atoms: Ge and Sn)", "what_changes": "the reaction", "here": "Cl* + H* → HCl(g), with both atoms from the first of two neighbouring top atoms that aren't dimerised (GeH–Cl and SnH–H)"}], "method": {"slab": "The slab has 7 atomic layers, and was built at the bulk's r²SCAN+rVV10 lattice constants. Its lowest two layers are held, as is the underside's ending of H. The top's reconstruction and cover were chosen, and weren't tested against others. For this record DFT relaxed all but the 64 held atoms of the slab's 162 (SnGe₁₁₁H₄₉Cl), in a periodic cell of 16.00 by 16.00 Å at 90° (2.56 nm²) that is 25 Å high.", "dft": "Plane-wave PAW DFT in our DFT code, with a cutoff of 510 eV (around which the plane waves fade out), the single k-point (0.25, 0.25), Gaussian smearing of 0.02 eV and a dipole correction. Each gas is one molecule in a box, at the same cutoff. Structures were converged on r²SCAN+rVV10's own forces, to 0.03 eV/Å unless a doubt says otherwise, by our optimiser, in which a learned potential only chooses the next point. Each energy is then a single point with a search for lower electronic states, magnetic ones included. The values in HSE06-D3(BJ), rev-vdW-DF2, RPBE and ωB97M-V are such single points on r²SCAN+rVV10's structures, and not those methods' own minima or saddles. RPBE has no dispersion term, so can put a state that dispersion binds, as it does a large adsorbed molecule, far too high.", "search": "Paths were searched with the potential PET-MAD (PET-MAD-S 1.6, learned from r²SCAN without spin), with D3(BJ) added. From 1 choice of reacting atoms it relaxed 97 poses with the bonds half made, tried to climb from 3 of them to saddles, and drove the bonds from 10 other starts, and found 12 paths, repeats included. One of the lowest paths was then tried in DFT. Each saddle has a negative curvature in DFT, and was followed down on both sides. A lower path, or another reaction altogether, may exist.", "zero_point_terms": "They are harmonic, from the vibrations of 6 atoms at and around the reacting bonds, with all the others held. Each is for r²SCAN+rVV10's own states, and needn't suit a method whose value is between others.", "warnings": "The optimiser's points go through the program's interface for dynamics, which can warn of a trajectory's energy whenever the search jumps to an unrelated structure. A real change of electronic state at a given structure shows against its single point, and is then listed as a doubt."}, "known_errors": ["This sort of step missed our check against measurements. Against 6 measured barriers to the desorption of H₂ from Si, Ge and diamond, and of HCl and HBr from Ge, with zero-point terms added and the lowest of our mechanisms for each, r²SCAN+rVV10 was off by 0.33 eV on average (15% of their mean size), and too high in 4. On the same structures the error was 0.34 eV (15%) in HSE06-D3(BJ), 0.43 eV (19%) in rev-vdW-DF2, 0.49 eV (21%) in RPBE. Of 8 differences over 0.3 eV between those cases, r²SCAN+rVV10 had the right sign in 8, and was off by 0.63 eV (39%) on average. Most of the references rest on desorption peaks with an assumed prefactor, and are uncertain by about 15%. The largest misses, on diamond, are each for one mechanism. ", "In 94 random steps of this kind, a second search with two to four times the tries found a path more than 0.1 eV lower, or one with no barrier, in 6, where barriers averaged 1.0 eV. Six slower ones hadn't ended, and neither search can find a mechanism that wasn't among its routes.", "On our structures, mostly of non-metals, VASP's single points repeated 133 of r²SCAN+rVV10's barriers to 0.008 eV on average (1% of their mean size), and 159 reaction energies to 0.012 eV (1%). A finer k-mesh moved such values by under 0.01 eV on average (under 1%), and by 0.17 eV at most.", "Energies are electronic ones, extrapolated to no smearing, with no zero-point, thermal or entropy terms and no spin–orbit coupling. They hold for this slab and coverage, and the slab's size wasn't varied for this case."], "reacting_bonds": {"site_and_mechanism": "both atoms leave one Ge atom", "bonds_to_form": ["H145–Cl162"], "bonds_to_break": ["Ge11–H145"], "bonds_free_to_break_or_stay": ["Ge11–Cl162"]}, "outcome": "One saddle was found on the path.", "values": [{"quantity": "barrier", "definition": "The energy of the saddle less that of the surface before the step.", "eV": {"r²SCAN+rVV10": 1.91, "HSE06-D3(BJ)": 1.99, "rev-vdW-DF2": 1.65, "RPBE": 1.6, "ωB97M-V": 2.21}, "agreement": "The slab's 4 methods with dispersion span 0.56 eV, or 29% of r²SCAN+rVV10's value.", "zero_point_term_to_add_eV": {"r²SCAN+rVV10": -0.1}}, {"quantity": "reverse barrier", "definition": "The energy of the saddle less that of the path's end.", "eV": {"r²SCAN+rVV10": 0.87, "HSE06-D3(BJ)": 0.97, "rev-vdW-DF2": 0.87, "RPBE": 1.06, "ωB97M-V": 0.96}, "agreement": "The slab's 4 methods with dispersion span 0.10 eV, or 11% of r²SCAN+rVV10's value.", "zero_point_term_to_add_eV": {"r²SCAN+rVV10": -0.06}}, {"quantity": "reaction energy", "definition": "The energy of the products apart less that of the surface before the step. It's negative where the step releases energy. The surface after was relaxed from this path's end, and may not be in its lowest form.", "eV": {"r²SCAN+rVV10": 1.24, "HSE06-D3(BJ)": 1.26, "rev-vdW-DF2": 0.95, "RPBE": 0.59, "ωB97M-V": 1.4}, "agreement": "The slab's 4 methods with dispersion agree on the sign, and span 0.45 eV, or 36% of r²SCAN+rVV10's value. RPBE, without dispersion, has the same sign as r²SCAN+rVV10.", "zero_point_term_to_add_eV": {"r²SCAN+rVV10": -0.07}}, {"quantity": "reaction energy before anything leaves", "definition": "The energy of the path's end less that of the surface before the step.", "eV": {"r²SCAN+rVV10": 1.04, "HSE06-D3(BJ)": 1.02, "rev-vdW-DF2": 0.78, "RPBE": 0.55, "ωB97M-V": 1.25}, "agreement": "The slab's 4 methods with dispersion agree on the sign, and span 0.47 eV, or 45% of r²SCAN+rVV10's value. RPBE, without dispersion, has the same sign as r²SCAN+rVV10.", "zero_point_term_to_add_eV": {"r²SCAN+rVV10": -0.05}}, {"quantity": "desorption energy of what leaves", "definition": "The energy of the products apart less that of the path's end. It includes the surface's relaxation afterwards, and no barrier to it was searched for.", "eV": {"r²SCAN+rVV10": 0.21, "HSE06-D3(BJ)": 0.24, "rev-vdW-DF2": 0.17, "RPBE": 0.05, "ωB97M-V": 0.15}, "agreement": "The slab's 4 methods with dispersion agree on the sign, and span 0.09 eV, or 43% of r²SCAN+rVV10's value. RPBE, without dispersion, has the same sign as r²SCAN+rVV10.", "zero_point_term_to_add_eV": {"r²SCAN+rVV10": -0.03}}], "rate_constants": {"about": "log₁₀ of rates in s⁻¹ over one saddle at one site, by harmonic transition-state theory. Each takes its method's energies, and r²SCAN+rVV10's quantum vibrations of the atoms that the zero-point terms cover, with those under 50 cm⁻¹ raised to that. The spread is that of the methods with dispersion. It isn't the whole error, since tunnelling, other paths, anharmonic motion and the other atoms' entropy are left out. None is given where a barrier is too low for the theory, or from a molecule that the method binds by under 3kT. They haven't been checked against measurements, and aren't rates of growth or etching.", "tables": [{"of": "From the surface before the step over the saddle.", "rates": [{"celsius": 300, "log10_per_second": {"r²SCAN+rVV10": -2.5, "HSE06-D3(BJ)": -3.2, "rev-vdW-DF2": -0.2, "RPBE": 0.2, "ωB97M-V": -5.2}, "spread_in_decades": 5.0}, {"celsius": 400, "log10_per_second": {"r²SCAN+rVV10": 0.0, "HSE06-D3(BJ)": -0.7, "rev-vdW-DF2": 1.9, "RPBE": 2.2, "ωB97M-V": -2.3}, "spread_in_decades": 4.2}, {"celsius": 500, "log10_per_second": {"r²SCAN+rVV10": 1.8, "HSE06-D3(BJ)": 1.2, "rev-vdW-DF2": 3.4, "RPBE": 3.7, "ωB97M-V": -0.2}, "spread_in_decades": 3.6}]}, {"of": "Backwards from the path's end over the saddle. The molecule can desorb instead, so this doesn't rank gases by how readily they react.", "rates": [{"celsius": 300, "log10_per_second": {"r²SCAN+rVV10": 5.4, "HSE06-D3(BJ)": 4.5, "rev-vdW-DF2": null, "RPBE": null, "ωB97M-V": null}}, {"celsius": 400, "log10_per_second": {"r²SCAN+rVV10": 6.5, "HSE06-D3(BJ)": 5.8, "rev-vdW-DF2": null, "RPBE": null, "ωB97M-V": null}}, {"celsius": 500, "log10_per_second": {"r²SCAN+rVV10": null, "HSE06-D3(BJ)": 6.7, "rev-vdW-DF2": null, "RPBE": null, "ωB97M-V": null}}]}]}, "states": {"about": "All of these are r²SCAN+rVV10's, unless a key names another method. An atom's number is its place in the cell, and a bonded neighbour is any atom within about 1.3 times the sum of the covalent radii, which at a saddle can be a mere contact. Energies count from the surface before the step, with any arriving gas far away. An imaginary wavenumber is from DFT's curvature along a direction that the optimiser's model gave, so its size is a lower limit. Stiff vibrations are the harmonic ones above 1300 cm⁻¹, of the atoms around the reacting bonds alone. Bader's charges are left out where their basins were doubtful, and on a slab with covalent bonds between like atoms, where their signs can mislead. Löwdin's are on another scale, and are too positive by the electrons that their orbitals miss, as their mean shows. A slab's gap and edges are those of the whole thin slab at its k-points, surface states and underside included, so they aren't the material's own. Those points omit Γ, so they can overstate even the slab's gap, and serve only to compare states. Where a molecule has no bound empty level, its LUMO is a state of its box. The dipole is the whole cell's, and is positive where its positive end is on top.", "in_order": [{"state": "the surface before the step", "is": "a minimum", "energy_eV": 0.0, "lengths_Å": {"H145–Cl162": 2.92, "Ge11–H145": 1.54, "Ge11–Cl162": 2.18}, "stiff_vibrations_per_cm": [1928, 2038], "bonded_neighbours_Å": {"Ge11": "H145 1.54, Cl162 2.18, Ge23 2.44, Ge27 2.44", "H145": "Ge11 1.54", "Cl162": "Ge11 2.18"}, "loewdin_charges_e": {"Ge11": 0.38, "H145": -0.05, "Cl162": -0.27, "mean of all atoms": 0.03}, "gap_eV": {"r²SCAN+rVV10": 1.82, "HSE06-D3(BJ)": 2.21}, "band_edges_from_the_vacuum_eV": {"r²SCAN+rVV10": {"highest_filled": -5.26, "lowest_empty": -3.44}, "HSE06-D3(BJ)": {"highest_filled": -5.44, "lowest_empty": -3.22}}, "dipole_e_Å": 0.0}, {"state": "the path's start", "is": "a minimum", "energy_eV": 0.0, "lengths_Å": {"H145–Cl162": 2.92, "Ge11–H145": 1.54, "Ge11–Cl162": 2.18}}, {"state": "the saddle", "is": "a saddle", "energy_eV": 1.91, "lengths_Å": {"H145–Cl162": 1.57, "Ge11–H145": 1.71, "Ge11–Cl162": 2.66}, "angles_deg": {"Ge11–H145–Cl162": 109, "Ge11–Cl162–H145": 38}, "imaginary_wavenumber_per_cm": 686, "stiff_vibrations_per_cm": [1376, 1903], "bonded_neighbours_Å": {"Ge11": "H145 1.71, Ge23 2.45, Ge27 2.45, Cl162 2.66", "H145": "Cl162 1.57, Ge11 1.71", "Cl162": "H145 1.57, Ge11 2.66"}, "loewdin_charges_e": {"Ge11": 0.16, "H145": 0.16, "Cl162": -0.25, "mean of all atoms": 0.03}, "gap_eV": {"r²SCAN+rVV10": 1.57, "HSE06-D3(BJ)": 1.97}, "dipole_e_Å": -0.02}, {"state": "the path's end", "is": "a minimum", "energy_eV": 1.04, "lengths_Å": {"H145–Cl162": 1.31, "Ge11–H145": 2.37, "Ge11–Cl162": 3.65}, "stiff_vibrations_per_cm": [1527, 2441], "bonded_neighbours_Å": {"Ge11": "H161 1.74, Ge23 2.49, Ge27 2.49", "H145": "Cl162 1.31", "Cl162": "H145 1.31"}, "loewdin_charges_e": {"Ge11": 0.0, "H145": 0.22, "Cl162": -0.24, "mean of all atoms": 0.03}, "gap_eV": {"r²SCAN+rVV10": 1.59, "HSE06-D3(BJ)": 2.02}, "dipole_e_Å": -0.2, "other_bonds_since_the_reactants": "Ge11–H161 formed"}, {"state": "the surface after the step", "is": "a minimum", "stiff_vibrations_per_cm": [1478], "bonded_neighbours_Å": {"Ge11": "H161 1.75, Ge23 2.51, Ge27 2.51"}, "loewdin_charges_e": {"Ge11": 0.02, "mean of all atoms": 0.03}, "gap_eV": {"r²SCAN+rVV10": 1.59, "HSE06-D3(BJ)": 2.01}, "band_edges_from_the_vacuum_eV": {"r²SCAN+rVV10": {"highest_filled": -5.08, "lowest_empty": -3.49}, "HSE06-D3(BJ)": {"highest_filled": -5.25, "lowest_empty": -3.24}}, "dipole_e_Å": 0.17, "other_bonds_since_the_reactants": "Ge11–H161 formed"}, {"state": "the leaving gas", "is": "a molecule of HCl", "lengths_Å": {"H145–Cl162": 1.28}, "stiff_vibrations_per_cm": [2970], "bonded_neighbours_Å": {"H145": "Cl162 1.28", "Cl162": "H145 1.28"}, "loewdin_charges_e": {"H145": 0.28, "Cl162": -0.19, "mean of all atoms": 0.05}, "homo_lumo_gap_eV": {"r²SCAN+rVV10": 7.77, "HSE06-D3(BJ)": 8.29}}]}, "structures": {"about": "Positions in Å of the reacting groups and the atoms that hold them, with the vacuum along +z. The slab is periodic in its plane, so two bonded atoms may be printed a cell apart. The minima and saddles are r²SCAN+rVV10's.", "the path's start": "Ge11 7.68 8.00 15.35; Ge23 8.07 5.96 14.07; Ge27 8.07 10.04 14.07; H145 6.19 8.00 15.74; H161 11.49 8.00 17.15; Cl162 8.65 8.00 17.31", "the saddle": "Ge11 7.39 8.00 15.33; Ge23 8.08 6.00 14.09; Ge27 8.08 10.00 14.09; H145 7.17 8.00 17.03; H161 11.16 8.00 17.03; Cl162 8.57 8.00 17.72", "the path's end": "Ge11 8.09 8.00 15.70; Ge23 8.10 6.08 14.12; Ge27 8.10 9.92 14.12; H145 8.37 8.01 18.06; H161 9.81 8.00 15.96; Cl162 8.88 8.04 19.26"}, "run_times": ["relaxations with the learned potential PET-MAD and D3(BJ) (162 atoms): 49 s on 8 vCPUs (Intel Xeon).", "search for the step's paths with the learned potential PET-MAD and D3(BJ) (162 atoms): 964 s on 16 vCPUs (Intel Xeon).", "r²SCAN+rVV10 relaxation in our DFT code, with the learned potential PET-MAD choosing the steps, 2 runs (160 to 162 atoms): 87 to 140 s each on 16 vCPUs (AMD EPYC).", "r²SCAN+rVV10 single point in our DFT code, with a search for lower electronic states, 6 runs (160 to 162 atoms): 305 to 1,496 s each on 16 vCPUs (AMD EPYC, Intel Xeon).", "r²SCAN+rVV10 search for saddles and their ends in our DFT code, with the learned potential PET-MAD choosing the steps (162 atoms): 1,567 s on 16 vCPUs (AMD EPYC).", "r²SCAN+rVV10 relaxation of a molecule in our DFT code, with the learned potential PET-MAD choosing the steps (2 atoms): 14 s on 8 vCPUs (Intel Xeon).", "r²SCAN+rVV10 single point of a molecule in our DFT code, with a search for lower electronic states (2 atoms): 21 s on 8 vCPUs (Intel Xeon).", "rev-vdW-DF2 single point of a molecule in our DFT code, with a search for lower electronic states (2 atoms): 18 s on 8 vCPUs (AMD EPYC).", "RPBE single point of a molecule in our DFT code, with a search for lower electronic states (2 atoms): 11 s on 8 vCPUs (AMD EPYC).", "HSE06-D3(BJ) single point of a molecule in our DFT code, with a search for lower electronic states (2 atoms): 18 s on 8 vCPUs (AMD EPYC).", "ωB97M-V single point of a molecule in our DFT code, with a search for lower electronic states (2 atoms): 42 s on 8 vCPUs (AMD EPYC).", "rev-vdW-DF2 single point in our DFT code, with a search for lower electronic states (162 atoms): 222 s on 16 vCPUs (Intel Xeon).", "RPBE single point in our DFT code, with a search for lower electronic states (162 atoms): 222 s on 16 vCPUs (AMD EPYC).", "HSE06-D3(BJ) single point in our DFT code, with a search for lower electronic states (162 atoms): 40 s on one H200.", "ωB97M-V single point in our DFT code, with a search for lower electronic states (162 atoms): 101 s on one H200.", "rev-vdW-DF2 single points on 3 structures in our DFT code, with a search for lower electronic states (162 atoms): 577 s on 16 vCPUs (AMD EPYC).", "RPBE single points on 3 structures in our DFT code, with a search for lower electronic states (162 atoms): 397 s on 16 vCPUs (AMD EPYC).", "HSE06-D3(BJ) single points on 3 structures in our DFT code, with a search for lower electronic states (162 atoms): 102 s on one H200.", "ωB97M-V single points on 3 structures in our DFT code, with a search for lower electronic states (162 atoms): 333 s on one H200.", "r²SCAN+rVV10 force constants by finite differences in our DFT code, 4 runs (160 to 162 atoms): 822 to 1,957 s each on 16 vCPUs (AMD EPYC, Intel Xeon).", "r²SCAN+rVV10 force constants by finite differences in our DFT code (2 atoms): 42 s on 8 vCPUs (AMD EPYC)."]}